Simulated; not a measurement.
{"formula": "Li2CoSnO4", "space_group": "P2/m", "property": "band gap", "method": {"name": "HSE06, without phonons or spin–orbit coupling, but for the values that name the coupling", "program": "dft", "known_error": "In our tests on 44 magnetic insulators of 3d metals, HSE06 missed the measured gap, mostly an edge of absorption, by 0.7 eV on average, and was usually too wide."}, "notes": ["Whether the gap is direct is judged in the zone of the magnetic cell, which is twice as large as the crystal's primitive cell and folds its bands.", "Excitations within a partly filled d shell can absorb light far below this gap.", "That is with the moments along c, and is only an estimate, since a magnet's band edges may be other states in the two methods.", "The remaining notes are on the crystal's structure and ground state.", "r²SCAN+U can choose the wrong magnetic order, or give one to a crystal that really has none."], "values": {"band_gap_eV": 3.44, "gap_type": "direct", "least_direct_gap_eV": 3.44, "band_gap_with_spin_orbit_eV": 3.44, "sizes_of_the_largest_moments_within_atomic_spheres_μB": {"Co": 2.62}}, "structure": {"cell": {"a": 5.194, "b": 3.061, "c": 5.315, "beta": 110.03}, "sites": [["Li", "1a", 0, 0, 0], ["Li", "1f", 0, 0.5, 0.5], ["Co", "1e", 0.5, 0.5, 0], ["Sn", "1g", 0.5, 0, 0.5], ["O", "2m", 0.2747, 0, 0.7474], ["O", "2n", 0.2586, 0.5, 0.2649]], "relaxed_in": "r²SCAN+U (U = 2.3 eV on Co)", "starting_structure": "a calculated one from the Materials Project"}, "ground_state": {"method": "r²SCAN+U", "program": "dft", "energy_above_hull_meV_per_atom": 17, "band_gap_eV": 2.49, "band_gap_with_spin_orbit_eV": 2.49, "magnetic_order": "antiferromagnetic"}, "notes_on_the_results": {"notes": ["Spin–orbit coupling doesn't change the gap in r²SCAN+U on this structure, and so is taken not to change HSE06's."]}, "run_times": {"this_property": ["HSE06 single point with band energies (16 atoms, 40 k-points, bands at 5 k-points, spin-polarised): 21 s on 16 vCPUs (AMD EPYC)."]}}